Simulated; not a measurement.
{"formula": "Ag3Bi3TiS8", "space_group": "R-3m", "property": "spin–orbit splittings at the band edges", "method": {"name": "r²SCAN with spin–orbit coupling", "program": "dft", "known_error": "In our tests on 11 semiconductors with no atom heavier than tellurium, r²SCAN's split-off energies were typically 5% under the measured ones (in Carrier and Wei, arXiv:cond-mat/0403409), while its gaps are usually too narrow, and its spin splittings have had only one test against measurement (Sakano et al., arXiv:1205.3005)."}, "notes": ["The bands, and so the gap, were made self-consistent with spin–orbit coupling, with no atom moved.", "The crystal has an inversion, which with time reversal keeps every level twofold, so no band's spins are split.", "Coordinates of k are in the reciprocal axes of the conventional cell.", "The remaining notes are on the crystal's structure and ground state.", "r²SCAN puts Cu's and Ag's filled d levels too high, so such a compound's gap is typically 0.6 to 1.1 eV too narrow, and can close."], "values": {"r²SCAN_gap_without_the_coupling_eV": 0.63, "r²SCAN_gap_with_the_coupling_eV": 0.55, "valence_top_at": "zone-boundary point k = (0, 0.5, 1)", "conduction_bottom_at": "zone-boundary point k = (0.5, 0, 0.5)", "valence_spin_splitting_meV": 0, "valence_spin_splitting_coefficient_α_eV_Å": 0, "conduction_spin_splitting_meV": 0, "conduction_spin_splitting_coefficient_α_eV_Å": 0}, "structure": {"cell": {"a": 7.88, "c": 19.103}, "sites": [["Ag", "9d", 0.5, 0, 0.5], ["Bi", "9e", 0.5, 0, 0], ["Ti", "3a", 0, 0, 0], ["S", "6c", 0, 0, 0.2455], ["S", "18h", 0.1483, 0.8517, 0.0756]], "relaxed_in": "r²SCAN", "starting_structure": "a calculated one from the Alexandria database"}, "ground_state": {"method": "r²SCAN", "program": "dft", "energy_above_hull_meV_per_atom": 30, "magnetic_order": "none"}, "notes_on_the_results": {"notes": ["Without the coupling, neither edge is a threefold level that lies clear of the other bands, so no split-off energy is given."]}, "run_times": {"this_property": ["r²SCAN+SOC single point with band energies (15 atoms, 50 k-points, with a search for the band edges over many further k-points): 19 s on 16 vCPUs (AMD EPYC)."]}}